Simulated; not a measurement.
{"formula": "CeS2", "space_group": "Pnma", "property": "a calculation that gave no result", "of": {"calculation": "magnetocrystalline anisotropy", "settings": {"functional": "r2SCAN", "self-consistent": false}}, "method": {"name": "magnetocrystalline anisotropy, for the crystal as relaxed in r²SCAN", "program": "dft"}, "notes": ["The remaining notes are on the crystal's structure and ground state.", "r²SCAN leaves the 4f electron of trivalent Ce at the Fermi level, which can make an insulator a metal. A partly filled 4f shell has several states in r²SCAN, and a calculation can end in one that is up to 0.1 eV per atom above the lowest.", "r²SCAN can give a metal moments that are too large, or that the real one lacks, and can choose the wrong order."], "caution": "The crystal's structure or ground state is in some doubt; see the notes after the results.", "structure": {"cell": {"a": 8.08, "b": 16.289, "c": 4.105}, "sites": [["Ce", "8d", 0.1292, 0.1115, 0.2198], ["S", "4c", 0.1018, 0.25, 0.6612], ["S", "4c", 0.3936, 0.25, 0.1458], ["S", "8d", 0.1252, 0.5671, 0.241]], "relaxed_in": "r²SCAN", "starting_structure": "a measured one from the Crystallography Open Database"}, "ground_state": {"method": "r²SCAN", "program": "dft", "energy_above_hull_meV_per_atom": 7, "magnetic_order": "ferromagnetic", "kind_of_order_is_decided_in_this_method": false}, "notes_on_the_results": {"notes": ["The anisotropy is not settled, since the spins' response to spin–orbit coupling could not be solved.", "The remaining notes are on the crystal's structure and ground state.", "The crystal's relaxation moved far from the starting structure.", "The magnetic order is undecided, since the lowest states are too close to rank with confidence.", "The ground state's bands, in r²SCAN, touch or overlap only slightly, and that functional can close a real gap."]}, "run_times": {"this_calculation": ["r²SCAN single point with force-theorem magnetic anisotropy, stopped by an error (24 atoms, 135 k-points, spin-polarised): 8.4 min on 16 vCPUs (AMD EPYC)."]}}